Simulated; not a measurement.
{"formula": "Sr3BN3", "space_group": "P4/mmm", "property": "point defect", "of": {"defect": "Si on B's site"}, "method": {"name": "r²SCAN supercell at one k-point, searched from several starting structures in PBEsol, corrected for its size, and set against HSE06's band edges", "program": "VASP 6.6.1, with our DFT code for the band edges and the permittivity, and pydefect 0.10.1 for the correction"}, "notes": ["Charges from +1 to −3 were calculated, in a supercell of 56 atoms whose images lie 10.8 Å apart. There, at one mean-value k-point, away from Γ, VASP relaxed 13 defect structures with PBEsol, and then, with r²SCAN, the best at each charge that the defect held. A relaxation stops, often at its first step in the second functional, once it is predicted to gain under 4 meV more in the first or 8 meV in the second, and that gain is counted. One that runs out of steps may have up to 50 meV left. The size correction (after Kumagai and Oba) uses a static permittivity of 17 to 21 by axis.", "Only the nearest neighbours are listed, so longer bonds may be left out."], "caution": "Some of these results are doubtful; see the notes after them.", "structure": {"cell": {"a": 3.825, "c": 8.395}, "sites": [["Sr", "1a", 0, 0, 0], ["Sr", "2h", 0.5, 0.5, 0.2858], ["B", "1b", 0, 0, 0.5], ["N", "1c", 0.5, 0.5, 0], ["N", "2g", 0, 0, 0.3392]], "relaxed_in": "r²SCAN", "starting_structure": "a calculated one from the Open Quantum Materials Database"}, "values": {"host_band_gap_eV": 1.33, "stable_charges": null, "transition_levels": [{"charges": "0/-1", "above_valence_band_eV": null, "below_conduction_band_eV": null}], "formation_energy_with_fermi_level_at_valence_band_top_eV": {"0": null, "-1": 2.9, "-2": 4.5}, "formation_energy_with_fermi_level_in_mid_gap_eV": null, "growth_for_these_energies": {"favours_the_defect": "most", "chemical_potentials_from_elements_at_0_K_eV": {"Si": -2.19, "B": -2.1}, "in_equilibrium_with": ["solid Sr₂N from the Materials Project", "solid Sr₃B₂N₄ from OQMD", "solid Sr₅Si₂N₆ from the Materials Project"]}}, "ground_state": {"method": "r²SCAN", "program": "our DFT code", "energy_above_hull_meV_per_atom": 0, "magnetic_order": "none"}, "notes_on_the_results": {"notes": ["Aligned by the mean electrostatic potential, HSE06's valence-band top lies 0.42 eV below r²SCAN's, and its conduction-band bottom 0.02 eV above r²SCAN's, whose gap is 0.89 eV with the supercell's settings. Unless it is said below, a deep level stays put while those edges move, so its depth changes by that edge's shift.", "At a charge of −1, it has 2 N at 1.68 Å, where B had 2 N at 1.35 Å, and lies 0.4 Å off the site.", "By a count of its electrons it could be a donor, but no run at a positive charge gave a state that is counted. r²SCAN's valence band lies above HSE06's, and may cover a donor level. So any level near that band may be wrong, and a positive charge may be stable. The hole at a charge of 0 may then be deep, so that charge's energy and levels aren't settled. That charge may be the lowest in mid-gap, so the energy there isn't settled.", "These numbers aren't settled, and are only for information. The charges that came out stable are 0 and −1. With the Fermi level at the valence-band top, the formation energy came out at 2.87 eV at a charge of 0. Counted from the valence-band top, the runs put the level (0/−1) at 0.03 eV. In mid-gap the formation energy came out at 2.24 eV.", "With the Fermi level at the valence-band top, the formation energy is 6.58 eV at a charge of −3. By these runs that charge is never stable, and in a larger cell the defect may not keep it.", "N₂ is taken as no richer than at 1000 K and 1 bar, and all else is at 0 K. The supercell's shape and volume were held, and the strain around this Si reaches its images, so the formation energies may be too high or too low.", "The remaining notes are on the crystal's structure and ground state.", "At its size, the gap in r²SCAN is typically 20 to 40% too narrow, by our tests, and can be under half the real one."], "on_the_method": {"known_error": "Twenty donors' levels were 0.15 eV from measured ones on average, but the seven deeper than 0.1 eV were 0.4 off and the worst 1.4; formation energies were 0.5 eV off for Schottky and Frenkel pairs, nearly all in halides, and a like calculation of neutral oxygen vacancies was 0.8 eV off."}}, "run_times": {"this_property": ["Our DFT code, r²SCAN single point (7 atoms, 72 k-points): 6 s on 4 vCPUs (Intel Xeon).", "Our DFT code, HSE06 single point (7 atoms, 128 k-points): 18 s on 16 vCPUs (Intel Xeon).", "Our DFT code, r²SCAN single point with band energies (7 atoms, 144 k-points, bands at 4 k-points): 8 s on 4 vCPUs (Intel Xeon).", "Our DFT code, r²SCAN DFPT Γ-point phonons, permittivity and Born charges with their ground state (7 atoms, 192 k-points, 605-point k-mesh for the density and further k-points of its own for the field's response): 23 s on 16 vCPUs (AMD EPYC).", "pydefect, finite-size charge corrections, 15 runs: 2 to 3 s each on 4 vCPUs, summing to 36 s.", "Its runs, timed or not, include those on the perfect crystal, and any on an element, but not those behind its hull of competing phases."]}}